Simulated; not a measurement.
{"formula": "MnNiAs", "space_group": "P-62m", "property": "orbital make-up of the electronic states", "method": {"name": "r²SCAN, with Löwdin's projections of the states", "program": "our DFT code", "known_error": "In our tests on 61 crystals, our DFT code and VASP agreed within 0.05 eV on a centre and 1 point on a share nine times in ten, but another choice of orbitals often changes a share by 10 to 60% of itself, and typically moves a centre by 0.1 eV, or by 0.3 for an early metal's d and 0.7 for a metal's p."}, "notes": ["Our DFT code projects the states on free atoms' orbitals, made orthogonal by Löwdin's method, and our own script averages over energy, so counts and shares are approximate.", "A shell's centre is the mean energy of the middle 80% of its filled states, over all its element's atoms, and its marks are the means around their 10% and 90% points. Its count includes its share of the bonds, so a formally empty shell has one too.", "Energies are from the Fermi level, and states are counted down to −12 eV, or −17 for As 4s and As 4p. A shell may have gaps between its marks, so its centre is a mean and needn't be a level. Weight in a distant band can pull a mark far out, and the centre too.", "Densities of states are of both spins, and are converged to about 5%, except beside narrow peaks and in dips. Those at the Fermi level are averaged over about 0.1 eV, so beside a steep edge they take in its tail.", "The rest of the states lies in shells that aren't named, such as most elements' outer s, or in no orbital, as between the atoms. Most metals' empty p shells aren't projected on, so their neighbours' counts and shares take in part of that weight.", "The remaining notes are on the crystal's structure and ground state.", "A real form can lie above another if it is made at high pressure or temperature. DFT can also misrank two forms, as r²SCAN puts rutile above anatase, and hcp Co above bcc.", "r²SCAN can give a metal moments that are too large, or that the real one lacks, and can choose the wrong order.", "r²SCAN's large moments on Mn made several metals' volumes over 5% too large in our tests."], "caution": "The crystal's structure or ground state is in some doubt; see the notes after the results.", "structure": {"cell": {"a": 6.155, "c": 3.751}, "sites": [["Mn", "3f", 0.414, 0, 0], ["Ni", "3g", 0.7525, 0, 0.5], ["As", "1a", 0, 0, 0], ["As", "2d", "1/3", "2/3", 0.5]], "relaxed_in": "r²SCAN", "starting_structure": "a calculated one from the Materials Project"}, "values": {"filled_shells": {"Mn 3d": {"electrons_per_atom": 5.6, "centre_eV": -3.16, "lower_mark_eV": -5.0, "upper_mark_eV": -1.1}, "Ni 3d": {"electrons_per_atom": 8.9, "centre_eV": -2.15, "lower_mark_eV": -4.1, "upper_mark_eV": -0.9}, "As 4s": {"electrons_per_atom": 1.7, "centre_eV": -12.51, "lower_mark_eV": -13.5, "upper_mark_eV": -7.8}, "As 4p": {"electrons_per_atom": 4.1, "centre_eV": -4.83, "lower_mark_eV": -7.0, "upper_mark_eV": -1.3}}, "states_at_the_fermi_level_per_eV_per_atom": 0.37, "mean_states_per_eV_per_atom_in_ranges_from_the_fermi_level": {"−1.5 to 0 eV": 0.75, "−0.3 to 0 eV": 0.49, "0 to 0.3 eV": 0.33, "0 to 1.5 eV": 0.42}, "shares_at_the_fermi_level_percent": {"Ni 3d": 41, "Mn 3d": 28, "As 4p": 21, "As 4s": 2, "the rest": 8}, "states_at_the_fermi_level_per_eV_per_atom_of_its_element": {"Mn 3d": 0.31, "Ni 3d": 0.45, "As 4s": 0.024, "As 4p": 0.23}}, "ground_state": {"method": "r²SCAN", "program": "our DFT code", "energy_above_hull_meV_per_atom": 18, "magnetic_order": "antiferromagnetic"}, "notes_on_the_results": {"notes": ["Within 1.5 eV of the Fermi level the density of states, per eV and atom and averaged over about 0.1 eV, is highest (1.47) at the lower end of that range. Within 1.5 eV of the Fermi level it is lowest (0.32) at +0.20 eV.", "The remaining notes are on the crystal's structure and ground state.", "The crystal lies 18 meV per atom above another structure of this formula, one built by analogy with a form of MnNiSb, in space group F-43m.", "A non-collinear magnetic order, of which none was calculated, is likely to be lower.", "In its magnetic order, a distortion shifts atoms by up to 0.01 Å, which is averaged out in the structure that is given."]}, "run_times": {"this_property": ["Our DFT code, r²SCAN single point with density of states (18 atoms, 240 k-points, 1,386-point k-mesh for the density of states, spin-polarised): 5.0 min on 16 vCPUs (AMD EPYC)."]}}